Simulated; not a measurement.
{"formula": "Pt2Ag7Au2", "space_group": "C2/m", "property": "plasma frequency and Fermi velocity", "method": {"name": "r²SCAN", "program": "The DFT code and BoltzTraP2 26.3.1", "known_error": "In our tests on 28 metals, its plasma frequencies missed the measured ones by 13% in the median and were mostly too high, most of all in the magnets Fe and FeSn, at 1.7 and 2.6 times the measured."}, "notes": ["BoltzTraP2 interpolated the bands from 2257 irreducible k-points. The sums over the Fermi surface are at 300 K, without spin–orbit coupling. The plasma frequency is Drude's, unscreened. All electrons are taken to have one mean free path λ, which isn't calculated. Correlations that make electrons heavier are left out."], "values": {"plasma_frequency_eV": 5.16, "rms_fermi_velocity_1e5_m_per_s": 7.93, "resistivity_times_mean_free_path_1e-16_ohm_m2": 15.3, "lowest_plasma_frequency_eV": 4.77, "highest_plasma_frequency_eV": 5.56, "resistivity_times_mean_free_path_along_best_axis_1e-16_ohm_m2": 13.2, "resistivity_times_mean_free_path_along_worst_axis_1e-16_ohm_m2": 17.1}, "structure": {"cell": {"a": 7.343, "b": 7.78, "c": 6.918, "beta": 101.19}, "sites": [["Pt", "4g", 0, 0.3232, 0], ["Ag", "2c", 0, 0, 0.5], ["Ag", "4i", 0.1519, 0, 0.9163], ["Ag", "8j", 0.2325, 0.3159, 0.7057], ["Au", "4i", 0.3915, 0, 0.6445]], "relaxed_in": "r²SCAN", "starting_structure": "a calculated one from the Alexandria database"}, "ground_state": {"method": "r²SCAN", "program": "dft", "energy_above_hull_meV_per_atom": 91, "magnetic_order": "none"}, "notes_on_the_results": {"notes": ["The plasma frequency is 5.56 eV at 6° from the normal to the ab plane, 5.10 at 6° from a and 4.77 along b, with a root mean square of 5.16. On their own k-mesh, these sums have 0.28 states per eV and atom at the Fermi level.", "The resistivity times λ is 13.2 × 10⁻¹⁶ Ω m² at 9° from the normal to the ab plane, 16.1 at 9° from a and 17.1 along b, with a harmonic mean of 15.3."]}, "run_times": {"this_property": ["r²SCAN single point with band energies, 9 runs (11 atoms, 256 k-points): from 14 s (bands at 320 k-points) to 55 s (bands at 774 k-points) on 16 vCPUs, summing to 5.9 min.", "BoltzTraP2, band interpolation and Boltzmann transport, 4 runs (11 atoms, 6 bands): from 8 s (115 irreducible k-points) to 34 s (2,257 irreducible k-points) on 4 vCPUs (AMD EPYC), summing to 70 s.", "Together these used 99 vCPU-minutes."]}}